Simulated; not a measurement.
{"series": "Scattering at the faces of Al (fcc), with a thin quenched layer of TiN", "what_changes": "the face", "about": "These values are gathered from the members' own records, and the series may have further members that aren't given here. A pair of members is compared in the methods that have both. The methods disagree on it if two put it in opposite orders, each by more than any stated margin, and it's otherwise too close to tell if one is within that margin. Signs are counted likewise. A percentage is null where the mean size is within the margin. Agreement between methods doesn't show that they're right.", "quantities": [{"quantity": "drift_lost", "methods_and_checks": ["Plane-wave PAW DFT in the DFT code gave the probabilities with which the face reflects each Bloch state at the Fermi level of a half-infinite crystal into each other one. Boltzmann's equation then gave what that costs a current along the face, with the crystal's own band velocities and one mean free path for all states. Nothing is fitted. Structures were relaxed in r²SCAN (with rVV10 under a sheet), in cells about 1 nm wide, but for steps and ordered layers. A learned potential first relaxed any defects and roughness, and annealed or melted any cover that was laid at random, which may have ordered. All methods share those structures. Faces and their endings were chosen by their geometry, and not by their energies. drift_lost is 0 for a face that keeps every electron's velocity along it, and 1 for a diffuse one, and it passes 1 where electrons are turned back. One minus it is the specularity that gives a thick film the same resistivity under Fuchs' boundary condition on this crystal's own Fermi surface. That isn't the one that the free-electron formula would fit, nor the share that keeps its wavevector. The added resistivity times the thickness is for one such face on a film that is much thicker than the mean free path, and doesn't depend on that path. Both are means over the current's directions in the face, unless one is named. A point defect's cross-section is the rise in drift_lost over the flat bare face's, times the area for each defect. The atoms are frozen. Left out are roughness on scales beyond the cell, any conduction by surface states or by a covering layer itself, collisions while an electron lingers at the face, and a thin film's own quantised bands. This method missed its lab check. The main method differed from 14 measured rises in resistivity of thin single-crystal films, of 6 elemental metals, by a factor of 1.8 on average (all too low), with a guessed roughness or cover and the other face diffuse. In the one magnet it was over fourfold too low. It differed from 12 measured effects of covering or roughening a face by a factor of 2.0 on average, and on differences between one metal's covers did hardly better than predicting none. Nearly all of those measurements are from one laboratory. No compound has a firm check. Earlier calculations of scattering at faces missed too. For adsorbates in eight small cells, a cutoff of 570 eV, a thicker slab and a denser self-consistent mesh each moved drift_lost by at most 1.5%, four times the summed k-points by at most 3% (but one bare face's by 7%), and a deeper and finer relaxation by at most 6%. Cells 1.5 times as wide moved it by at most 3% for four rough faces and by +13% for an oxidised one, and raised four lone adsorbates' cross-sections by 0 to 23%. A smearing of 0.2 eV can itself change a face's reflections. Quantum wave packets, in tight-binding models fitted to DFT, were run on wide unrelaxed films 4 to 10 nm thick, with a lifetime of 15 fs. Their rise over the bulk's resistivity was the following multiple of this model's for the same finite film: 1.07 to 1.4 for rough Cu(111) and Cu(100), 1.4 to 1.6 for rough Rh(111), 1.6 to 2.4 for rough Mo(100), 0.8 to 0.9 for flat Cu(111), 1.2 to 1.3 for flat Rh(111), and 1.6 to 1.9 for flat Mo(100). On flat Cu(100) they gave a rise of 2 to 4%, where this model gives under 0.5%."], "members": [{"member": "Al(111)", "note": "So thin a layer of TiN can crystallise as it cools, and its scattering then hangs on how its count of atoms fits the cell.", "r²SCAN": 0.942, "PBEsol": 0.953, "LAK": 0.938}, {"member": "Al(100)", "note": "So thin a layer of TiN can crystallise as it cools, and its scattering then hangs on how its count of atoms fits the cell. Sample 1 of the layer is at least partly crystalline: in its most ordered slice of 16 heavy atoms, the strongest Bragg peak off the normal is 0.77 of the way from that of random places to a lattice's. Its two samples' drift_lost differs by 0.08.", "r²SCAN": 0.878, "PBEsol": 0.877, "LAK": 0.886}], "agreement": {"margin": 0.02, "all methods": {"on_each_member's_sign": {"agree": 2, "disagree": 0}, "on_each_pair's_order": {"agree": 1, "disagree": 0}}, "PBEsol against r²SCAN": {"on_each_member's_sign": {"agree": 2, "disagree": 0}, "on_each_pair's_order": {"agree": 1, "disagree": 0}, "mean_difference": 0.005, "mean_absolute_difference_as_percent_of_the_mean_size": 0.7, "mean_absolute_difference_in_changes_between_members_as_percent_of_their_mean_size": 18.8}, "LAK against r²SCAN": {"on_each_member's_sign": {"agree": 2, "disagree": 0}, "on_each_pair's_order": {"agree": 1, "disagree": 0}, "mean_difference": 0.002, "mean_absolute_difference_as_percent_of_the_mean_size": 0.7, "mean_absolute_difference_in_changes_between_members_as_percent_of_their_mean_size": 18.8}}}, {"quantity": "one face's added resistivity times the film's thickness, in µΩ cm nm", "methods_and_checks": ["Plane-wave PAW DFT in the DFT code gave the probabilities with which the face reflects each Bloch state at the Fermi level of a half-infinite crystal into each other one. Boltzmann's equation then gave what that costs a current along the face, with the crystal's own band velocities and one mean free path for all states. Nothing is fitted. Structures were relaxed in r²SCAN (with rVV10 under a sheet), in cells about 1 nm wide, but for steps and ordered layers. A learned potential first relaxed any defects and roughness, and annealed or melted any cover that was laid at random, which may have ordered. All methods share those structures. Faces and their endings were chosen by their geometry, and not by their energies. drift_lost is 0 for a face that keeps every electron's velocity along it, and 1 for a diffuse one, and it passes 1 where electrons are turned back. One minus it is the specularity that gives a thick film the same resistivity under Fuchs' boundary condition on this crystal's own Fermi surface. That isn't the one that the free-electron formula would fit, nor the share that keeps its wavevector. The added resistivity times the thickness is for one such face on a film that is much thicker than the mean free path, and doesn't depend on that path. Both are means over the current's directions in the face, unless one is named. A point defect's cross-section is the rise in drift_lost over the flat bare face's, times the area for each defect. The atoms are frozen. Left out are roughness on scales beyond the cell, any conduction by surface states or by a covering layer itself, collisions while an electron lingers at the face, and a thin film's own quantised bands. This method missed its lab check. The main method differed from 14 measured rises in resistivity of thin single-crystal films, of 6 elemental metals, by a factor of 1.8 on average (all too low), with a guessed roughness or cover and the other face diffuse. In the one magnet it was over fourfold too low. It differed from 12 measured effects of covering or roughening a face by a factor of 2.0 on average, and on differences between one metal's covers did hardly better than predicting none. Nearly all of those measurements are from one laboratory. No compound has a firm check. Earlier calculations of scattering at faces missed too. For adsorbates in eight small cells, a cutoff of 570 eV, a thicker slab and a denser self-consistent mesh each moved drift_lost by at most 1.5%, four times the summed k-points by at most 3% (but one bare face's by 7%), and a deeper and finer relaxation by at most 6%. Cells 1.5 times as wide moved it by at most 3% for four rough faces and by +13% for an oxidised one, and raised four lone adsorbates' cross-sections by 0 to 23%. A smearing of 0.2 eV can itself change a face's reflections. Quantum wave packets, in tight-binding models fitted to DFT, were run on wide unrelaxed films 4 to 10 nm thick, with a lifetime of 15 fs. Their rise over the bulk's resistivity was the following multiple of this model's for the same finite film: 1.07 to 1.4 for rough Cu(111) and Cu(100), 1.4 to 1.6 for rough Rh(111), 1.6 to 2.4 for rough Mo(100), 0.8 to 0.9 for flat Cu(111), 1.2 to 1.3 for flat Rh(111), and 1.6 to 1.9 for flat Mo(100). On flat Cu(100) they gave a rise of 2 to 4%, where this model gives under 0.5%."], "members": [{"member": "Al(111)", "note": "So thin a layer of TiN can crystallise as it cools, and its scattering then hangs on how its count of atoms fits the cell.", "r²SCAN": 8.92, "PBEsol": 8.51, "LAK": 9.06}, {"member": "Al(100)", "note": "So thin a layer of TiN can crystallise as it cools, and its scattering then hangs on how its count of atoms fits the cell. Sample 1 of the layer is at least partly crystalline: in its most ordered slice of 16 heavy atoms, the strongest Bragg peak off the normal is 0.77 of the way from that of random places to a lattice's. Its two samples' drift_lost differs by 0.08.", "r²SCAN": 9.93, "PBEsol": 9.28, "LAK": 10.26}], "agreement": {"margin": 0.3, "all methods": {"on_each_member's_sign": {"agree": 2, "disagree": 0}, "on_each_pair's_order": {"agree": 1, "disagree": 0}}, "PBEsol against r²SCAN": {"on_each_member's_sign": {"agree": 2, "disagree": 0}, "on_each_pair's_order": {"agree": 1, "disagree": 0}, "mean_difference": -0.53, "mean_absolute_difference_as_percent_of_the_mean_size": 5.6, "mean_absolute_difference_in_changes_between_members_as_percent_of_their_mean_size": 23.8}, "LAK against r²SCAN": {"on_each_member's_sign": {"agree": 2, "disagree": 0}, "on_each_pair's_order": {"agree": 1, "disagree": 0}, "mean_difference": 0.235, "mean_absolute_difference_as_percent_of_the_mean_size": 2.5, "mean_absolute_difference_in_changes_between_members_as_percent_of_their_mean_size": 18.8}}}]}